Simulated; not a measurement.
{"formula": "La2CoInBi", "space_group": "P4/mmm", "property": "relaxed structure and formation energy", "method": {"name": "r²SCAN+rVV10", "program": "dft"}, "notes": ["A learned potential took the relaxation's first steps, and DFT finished it. No distortion of lower symmetry was looked for, except any that an order of spins or orbitals brings, so the crystal may be unstable against one.", "The values with spin–orbit coupling rest on a further run, with no atom moved. All the others leave it out.", "The hull is built from a list of measured and predicted phases of these elements, in the same method. Most of those were relaxed by a learned potential and then loosely by DFT, which in a few left the potential's cell as it was.", "In our tests the cohesive energies of 22 transition metals missed by 0.4 eV per atom on average, and a compound carries its elements' errors in proportion.", "Without spin–orbit coupling, which lowers free atoms of Tl, Pb, Bi and Po, the cohesive energy is too high.", "The states at the Fermi level are averaged over about 0.1 eV.", "Our list of phases has no other structure of this formula, so none was compared.", "r²SCAN puts the magnetic metals Cr, Fe and Co too low in energy beside many of their compounds, so one that has been made can seem unstable, most of all where that element is among its competing phases. In our tests, the formation energies of CoSb, Co₂P, Zr₂Co, HfCo₂, FeGe, FeSi and Cr₃Si lay about 0.1 to 0.2 eV per atom above measured ones, but those of Pt's alloys with Cr or Fe (CrPt₃, FePt, FePt₃ and Fe₃Pt) lay about as far below."], "structure": {"cell": {"a": 5.239, "c": 4.933}, "sites": [["La", "2e", 0, 0.5, 0.5], ["Co", "1b", 0, 0, 0.5], ["In", "1a", 0, 0, 0], ["Bi", "1c", 0.5, 0.5, 0]], "relaxed_in": "r²SCAN+rVV10", "before_relaxation": {"source": "a calculated one from the Alexandria database", "space_group": "P4/mmm", "cell": {"a": 5.303, "c": 4.981}, "sites": [["La", "2e", 0, 0.5, 0.5], ["Co", "1b", 0, 0, 0.5], ["In", "1a", 0, 0, 0], ["Bi", "1c", 0.5, 0.5, 0]]}}, "values": {"formation_energy_eV_per_atom": -0.631, "energy_above_hull_meV_per_atom": 157, "cohesive_energy_eV_per_atom": 4.36, "band_gap_eV": 0.0, "states_at_fermi_level_per_eV_per_atom": 0.46, "unenhanced_sommerfeld_coefficient_mJ_per_K2_per_mol_of_atoms": 1.09, "density_g_per_cm3": 8.1, "volume_Å3_per_atom": 27.08, "magnetic_order": "none", "formation_energy_with_spin_orbit_eV_per_atom": -0.623, "band_gap_with_spin_orbit_eV": 0.0, "states_at_fermi_level_with_spin_orbit_per_eV_per_atom": 0.46, "dimensions_of_bonding": 3, "is_polar": false, "nearest_neighbours_Å": {"Co–In": 2.47, "La–Co": 2.62, "La–Bi": 3.6}, "neighbours": {"La": "2 Co at 2.62 Å (180° apart), 4 In at 3.60 Å, 4 Bi at 3.60 Å and 4 La at 3.70 Å", "Co": "2 In at 2.47 Å and 4 La at 2.62 Å", "In": "2 Co at 2.47 Å (180° apart), 8 La at 3.60 Å and 4 Bi at 3.70 Å", "Bi": "8 La at 3.60 Å and 4 In at 3.70 Å [cuboctahedron]"}, "lowest_mixture_of_other_formulas": [{"formula": "LaBi", "space_group": "Fm-3m", "share_of_atoms": 0.4, "formation_energy_eV_per_atom": -1.305, "structure_is_from": "the Materials Project"}, {"formula": "LaIn", "space_group": "I4/mmm", "share_of_atoms": 0.4, "formation_energy_eV_per_atom": -0.664, "structure_is_from": "our own calculations"}, {"formula": "Co", "share_of_atoms": 0.2}], "energy_above_that_mixture_meV_per_atom": 157}, "notes_on_the_results": {"notes": ["The formation energy is relative to double hcp La, ferromagnetic fcc Co (lower in r²SCAN+rVV10 than its usual form), fcc In and rhombohedral Bi.", "No lower state came from starting with parallel spins."], "on_the_method": {"known_error": "On compounds with a large volume per atom in our tests, it missed measured formation enthalpies by 0.06 eV per atom and volumes by 1.7% on average. Its competing phases and elements may have used any of our builds. Put on one zero, their energies agreed within 0.13 meV per atom in nine of ten, but about one magnetic run in fifty ended in another state."}}, "run_times": {"relaxation_and_ground_state": ["The learned potential PET-OMat, first guess at the structure, which DFT may not use (5 atoms): 10 s on 4 vCPUs (Intel Xeon).", "r²SCAN+rVV10 single point, 5 runs (5 atoms): from 8 s (250 k-points, light settings) to 16 s (250 k-points, spin-polarised, light settings) on 4 vCPUs (AMD EPYC), summing to 59 s.", "r²SCAN+rVV10 relaxation (5 atoms, 250 k-points, 5 steps): 16 s on 4 vCPUs (AMD EPYC).", "r²SCAN+rVV10 single point with band energies (5 atoms, 320 k-points, bands at 168 k-points): 18 s on 4 vCPUs (AMD EPYC).", "r²SCAN+rVV10 single point with density of states (5 atoms, 128 k-points, 1,024-point k-mesh for the density of states): 17 s on 4 vCPUs (AMD EPYC).", "r²SCAN+rVV10+SOC single point with density of states (5 atoms, 128 k-points, 1,024-point k-mesh for the density of states): 13 s on 16 vCPUs (AMD EPYC).", "Together these used 11 vCPU-minutes."]}}